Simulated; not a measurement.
{"material": "Mo₀.₂₅W₀.₇₅S₂ on In₂Se₃-oct", "family": "stacked monolayers of unlike semiconductors", "design": {"first": "In2Se3-oct", "second": "Mo0.25W0.75S2"}, "what": "The band offsets of one monolayer on another. The barrier for an electron is the second sheet's conduction edge less the first's, and for a hole the first's valence edge less the second's. Where a sheet's two faces are of different elements, the one named last faces the other sheet. A polar sheet's free structure may be given either way up. No sheet's stability was tested. Structures are Cartesian, in Å.", "method": "Each free sheet is relaxed in r²SCAN+rVV10 within its structure type, after a rough relaxation in PBEsol. Its band edges against the vacuum are HSE06's, with r²SCAN's shift by spin–orbit coupling. A slightly strained common cell, relaxed in r²SCAN+rVV10, adds the dipole that joining makes. It stands for a twisted or incommensurate stack, on which the spacing and binding depend. The sheets' mixing of states and screening of each other are left out, as are excitons, and an alloy is one ordered cell. All is in VASP, without spin polarisation.", "check_against_measurements": {"summary": "No barrier for electrons was scored against a measurement in this family. Five between dichalcogenides of Mo, W or Pt were missed by 0.07 eV on average (Baranowski 2017, Li 2021, Catanzaro 2023, Zhao 2024, Zhang 2025). The one that was found for another sheet, from MoS₂ into BN, is converted from two measurements for holes that disagree (Xing 2020, Huberich 2026), and the calculation is 1.3 eV under their mean. The barrier for holes failed its check, mostly through doubtful measurements that it missed by up to 2.8 eV, as from WSe₂ into SnS₂ (Zribi 2019). It was 0.4 to 0.5 eV too small into BN from three dichalcogenides (Ulstrup 2019, Sushko 2020, Magorrian 2022), and 0.4 too large from MoSe₂ into PbI₂ (Xiao 2020). From WS₂ into GaS it is 0.97 eV, against 0.58 for stoichiometric GaS and 0.92 for a sulphur-poor film (Lu 2021). The least change below is a guess from those misses. No binding energy was checked.", "properties": {"barrier for electrons": {"bar": "unchecked", "least_change_taken_as_resolved": "0.6 eV"}}, "failed": {"barrier for holes": "an error in a change of 1.12 eV, against a bar of 0.35 and 1.07 for predicting no change, mostly through three doubtful measurements among nine"}}, "first": {"name": "In2Se3-oct", "formula": "In2Se3", "structure_type": "the polar α form, whose octahedral In is nearer the other sheet for oct, and whose tetrahedral In for tet", "edges_against_the_facing_vacuum_eV": {"r2SCAN": {"valence": -6.705, "conduction": -5.499}, "HSE06": {"valence": -6.989, "conduction": -5.432}, "HSE06_with_spin_orbit_shift": {"valence": -6.934, "conduction": -5.43}}, "edges_in_this_cell's_zone": ["Γ", "Γ"], "gap_eV": 1.504, "least_direct_gap_eV": 1.504, "vacuum_rise_from_far_to_facing_side_eV": 1.433, "before_relaxing": {"symbols": ["Se", "In", "Se", "In", "Se"], "cell": [[4.0348, 0.0, 0.0], [-2.0174, 3.494239, 0.0], [0.0, 0.0, 20.217328]], "positions": [[0.0, 0.0, 7.0], [0.0, 2.329493, 8.199109], [0.0, 2.329493, 10.819109], [2.0174, 1.164746, 12.018218], [0.0, 0.0, 13.217328]]}, "relaxed": {"symbols": ["Se", "In", "Se", "In", "Se"], "cell": [[4.032916, 0.0, 0.0], [-2.016458, 3.492607, 0.0], [0.0, 0.0, 20.744168]], "positions": [[0.0, 0.0, 7.0], [-0.0, 2.328405, 8.237844], [-0.0, 2.328405, 10.748834], [2.016458, 1.164202, 12.42927], [0.0, 0.0, 13.744168]]}}, "second": {"name": "Mo0.25W0.75S2", "formula": "MoW3S8", "structure_type": "trigonal prisms, with the metals ordered in a 2×2 cell", "edges_against_the_facing_vacuum_eV": {"r2SCAN": {"valence": -5.96, "conduction": -4.065}, "HSE06": {"valence": -6.17, "conduction": -3.912}, "HSE06_with_spin_orbit_shift": {"valence": -5.996, "conduction": -3.948}}, "edges_in_this_cell's_zone": ["K", "K"], "gap_eV": 2.048, "least_direct_gap_eV": 2.048, "vacuum_rise_from_far_to_facing_side_eV": -0.0, "before_relaxing": {"symbols": ["S", "Mo", "S", "S", "W", "S", "S", "W", "S", "S", "W", "S"], "cell": [[6.3142, 0.0, 0.0], [-3.1571, 5.468258, 0.0], [0.0, 0.0, 17.153204]], "positions": [[-0.0, 1.822753, 7.0], [0.0, 0.0, 8.576602], [-0.0, 1.822753, 10.153204], [-1.57855, 4.556881, 7.0], [-1.57855, 2.734129, 8.576602], [-1.57855, 4.556881, 10.153204], [3.1571, 1.822753, 7.0], [3.1571, 0.0, 8.576602], [3.1571, 1.822753, 10.153204], [1.57855, 4.556881, 7.0], [1.57855, 2.734129, 8.576602], [1.57855, 4.556881, 10.153204]]}, "relaxed": {"symbols": ["S", "Mo", "S", "S", "W", "S", "S", "W", "S", "S", "W", "S"], "cell": [[6.348721, 0.0, 0.0], [-3.17436, 5.498154, 0.0], [0.0, 0.0, 17.122658]], "positions": [[-0.0, 1.835131, 7.0], [-0.0, 0.0, 8.561329], [-0.0, 1.835131, 10.122658], [-1.58509, 4.580588, 7.0], [-1.58176, 2.752206, 8.561329], [-1.58509, 4.580588, 10.122658], [3.17436, 1.832718, 7.002283], [-0.0, 5.491895, 8.561329], [3.17436, 1.832718, 10.120376], [1.58509, 4.580588, 7.0], [1.58176, 2.752206, 8.561329], [1.58509, 4.580588, 10.122658]]}}, "alignment": "type II, with electrons in In₂Se₃-oct and holes in Mo₀.₂₅W₀.₇₅S₂, 0.70 eV apart", "barriers_from_first_into_second_eV": {"electron": 1.351, "hole": -0.807}, "stack": {"principal_strains": [[0.025, 0.025], [-0.0233, -0.0233]], "spacing_A": 3.411, "rigid_binding_meV_per_A2": 15.72, "rise_of_second_sheet_by_the_dipole_eV": -0.131, "before_relaxing": {"symbols": ["Se", "In", "Se", "In", "Se", "Se", "In", "Se", "In", "Se", "Se", "In", "Se", "In", "Se", "Se", "In", "Se", "In", "Se", "Se", "In", "Se", "In", "Se", "Se", "In", "Se", "In", "Se", "Se", "In", "Se", "In", "Se", "Se", "In", "Se", "In", "Se", "Se", "In", "Se", "In", "Se", "S", "Mo", "S", "S", "W", "S", "S", "W", "S", "S", "W", "S", "S", "Mo", "S", "S", "W", "S", "S", "W", "S", "S", "W", "S", "S", "Mo", "S", "S", "W", "S", "S", "W", "S", "S", "W", "S", "S", "Mo", "S", "S", "W", "S", "S", "W", "S", "S", "W", "S"], "cell": [[12.401708, 0.0, 0.0], [-6.200855, 10.740194, 0.0], [0.0, 0.0, 27.205826]], "positions": [[0.0, 0.0, 7.0], [-0.0, 2.38671, 8.237844], [-0.0, 2.38671, 10.748834], [2.066951, 1.193355, 12.42927], [0.0, 0.0, 13.744168], [-2.066952, 3.580065, 7.0], [-2.066952, 5.966775, 8.237844], [-2.066952, 5.966775, 10.748834], [-0.0, 4.773419, 12.42927], [-2.066952, 3.580065, 13.744168], [-4.133903, 7.160129, 7.0], [-4.133903, 9.546839, 8.237844], [-4.133903, 9.546839, 10.748834], [-2.066952, 8.353484, 12.42927], [-4.133903, 7.160129, 13.744168], [4.133903, 0.0, 7.0], [4.133903, 2.38671, 8.237844], [4.133903, 2.38671, 10.748834], [6.200854, 1.193355, 12.42927], [4.133903, 0.0, 13.744168], [2.066951, 3.580065, 7.0], [2.066951, 5.966775, 8.237844], [2.066951, 5.966775, 10.748834], [4.133903, 4.773419, 12.42927], [2.066951, 3.580065, 13.744168], [-0.0, 7.160129, 7.0], [-0.0, 9.546839, 8.237844], [-0.0, 9.546839, 10.748834], [2.066951, 8.353484, 12.42927], [-0.0, 7.160129, 13.744168], [8.267806, 0.0, 7.0], [8.267805, 2.38671, 8.237844], [8.267805, 2.38671, 10.748834], [10.334757, 1.193355, 12.42927], [8.267806, 0.0, 13.744168], [6.200854, 3.580065, 7.0], [6.200854, 5.966775, 8.237844], [6.200854, 5.966775, 10.748834], [8.267805, 4.773419, 12.42927], [6.200854, 3.580065, 13.744168], [4.133902, 7.160129, 7.0], [4.133902, 9.546839, 8.237844], [4.133902, 9.546839, 10.748834], [6.200854, 8.353484, 12.42927], [4.133902, 7.160129, 13.744168], [-1.238173, 4.643902, 20.205826], [-2.790427, 5.540097, 18.644497], [-1.238173, 4.643902, 17.083168], [1.858172, 4.643902, 20.205826], [0.31, 5.533984, 18.644497], [1.858172, 4.643902, 17.083168], [9.611281, 1.960033, 20.203543], [1.854919, 2.858105, 18.644497], [9.611281, 1.960033, 17.08545], [0.31, 1.96239, 20.205826], [-1.23492, 2.858105, 18.644497], [0.31, 1.96239, 17.083168], [4.962682, 4.643902, 20.205826], [3.410427, 5.540097, 18.644497], [4.962682, 4.643902, 17.083168], [8.059026, 4.643902, 20.205826], [6.510854, 5.533984, 18.644497], [8.059026, 4.643902, 17.083168], [3.410427, 1.960033, 20.203543], [8.055774, 2.858105, 18.644497], [3.410427, 1.960033, 17.08545], [6.510854, 1.96239, 20.205826], [4.965934, 2.858105, 18.644497], [6.510854, 1.96239, 17.083168], [-4.3386, 10.013999, 20.205826], [0.31, 0.17, 18.644497], [-4.3386, 10.013999, 17.083168], [-1.242256, 10.013999, 20.205826], [-2.790428, 10.904081, 18.644497], [-1.242256, 10.013999, 17.083168], [6.510854, 7.33013, 20.203543], [-1.245508, 8.228202, 18.644497], [6.510854, 7.33013, 17.08545], [-2.790427, 7.332487, 20.205826], [-4.335347, 8.228202, 18.644497], [-2.790427, 7.332487, 17.083168], [1.862254, 10.013999, 20.205826], [6.510854, 0.17, 18.644497], [1.862254, 10.013999, 17.083168], [4.958599, 10.013999, 20.205826], [3.410426, 10.904081, 18.644497], [4.958599, 10.013999, 17.083168], [0.31, 7.33013, 20.203543], [4.955346, 8.228202, 18.644497], [0.31, 7.33013, 17.08545], [3.410427, 7.332487, 20.205826], [1.865507, 8.228202, 18.644497], [3.410427, 7.332487, 17.083168]]}, "relaxed": {"symbols": ["Se", "In", "Se", "In", "Se", "Se", "In", "Se", "In", "Se", "Se", "In", "Se", "In", "Se", "Se", "In", "Se", "In", "Se", "Se", "In", "Se", "In", "Se", "Se", "In", "Se", "In", "Se", "Se", "In", "Se", "In", "Se", "Se", "In", "Se", "In", "Se", "Se", "In", "Se", "In", "Se", "S", "Mo", "S", "S", "W", "S", "S", "W", "S", "S", "W", "S", "S", "Mo", "S", "S", "W", "S", "S", "W", "S", "S", "W", "S", "S", "Mo", "S", "S", "W", "S", "S", "W", "S", "S", "W", "S", "S", "Mo", "S", "S", "W", "S", "S", "W", "S", "S", "W", "S"], "cell": [[12.401708, 0.0, 0.0], [-6.200855, 10.740194, 0.0], [0.0, 0.0, 27.241571]], "positions": [[-0.001702, -0.001023, 7.011065], [-0.003524, 2.390248, 8.185817], [-0.001766, 2.386086, 10.705869], [2.064415, 1.191516, 12.359152], [0.001894, 0.001261, 13.636368], [10.332659, 3.579072, 7.002961], [-2.072278, 5.963653, 8.188048], [-2.071689, 5.964004, 10.707189], [-0.003045, 4.762395, 12.355668], [10.331777, 3.57382, 13.636511], [-4.13578, 7.158758, 7.003034], [-4.132588, 9.542049, 8.185819], [-4.13526, 9.545576, 10.705886], [-2.07798, 8.356399, 12.355748], [-4.140767, 7.160827, 13.636477], [4.132283, -0.000732, 7.005722], [4.134305, 2.386801, 8.185746], [4.133466, 2.386418, 10.705528], [6.195449, 1.199683, 12.357155], [4.123565, 0.004012, 13.632722], [2.065552, 3.57896, 7.005737], [2.065863, 5.964905, 8.188839], [2.067265, 5.963571, 10.70781], [4.136709, 4.765606, 12.357025], [2.065391, 3.568921, 13.632318], [-0.00257, 7.158606, 7.007413], [-0.002126, 9.546822, 8.188826], [-0.002594, 9.548717, 10.707811], [2.068243, 8.354328, 12.352234], [-0.008091, 7.155579, 13.61093], [8.265651, -0.000793, 7.005089], [8.264685, 2.387158, 8.185545], [8.264757, 2.387633, 10.704383], [10.336566, 1.195368, 12.357668], [8.270096, 0.007456, 13.622318], [6.198615, 3.578726, 7.0], [6.19965, 5.963779, 8.185698], [6.200162, 5.963691, 10.704442], [8.262546, 4.770417, 12.359224], [6.199742, 3.579377, 13.643943], [4.132184, 7.158547, 7.005088], [4.128513, 9.543473, 8.186572], [4.132692, 9.546168, 10.705901], [6.203498, 8.354298, 12.357809], [4.141532, 7.15854, 13.621981], [-1.244964, 4.639339, 20.216782], [-2.788215, 5.541598, 18.624936], [-1.228901, 4.657731, 17.042647], [1.864245, 4.635597, 20.222964], [0.313305, 5.536804, 18.646628], [1.860505, 4.661283, 17.049725], [9.612347, 1.966887, 20.205538], [1.856889, 2.859555, 18.616237], [9.612821, 1.953527, 17.032648], [0.310937, 1.958762, 20.200474], [-1.234977, 2.85995, 18.616704], [0.310527, 1.96625, 17.022768], [4.968946, 4.641738, 20.210841], [3.412112, 5.542168, 18.639922], [4.953862, 4.653012, 17.034413], [8.059453, 4.644485, 20.20395], [6.511748, 5.536473, 18.615795], [8.065501, 4.647842, 17.027714], [3.410681, 1.960703, 20.200096], [8.057641, 2.857809, 18.615253], [3.413018, 1.961484, 17.026969], [6.51126, 1.96971, 20.209856], [4.966175, 2.858864, 18.615911], [6.513169, 1.94883, 17.034626], [-4.341599, 10.017763, 20.200286], [0.311077, 0.171065, 18.611103], [-4.335486, 10.013678, 17.022919], [-1.246583, 10.023226, 20.221786], [3.412808, 0.165301, 18.616381], [-1.226366, 10.005825, 17.049805], [6.516733, 7.328716, 20.205397], [-1.240739, 8.228492, 18.646145], [6.507454, 7.334068, 17.03227], [-2.798344, 7.330093, 20.216631], [-4.334602, 8.228492, 18.616757], [-2.77494, 7.333681, 17.043215], [1.865093, 10.026391, 20.234312], [6.513073, 0.169939, 18.639516], [1.858891, 10.001017, 17.065209], [4.969226, 10.020719, 20.211451], [9.613131, 0.165261, 18.631032], [4.95331, 10.00962, 17.035622], [0.306863, 7.327534, 20.241571], [4.958093, 8.228911, 18.630706], [0.321076, 7.334915, 17.077392], [3.423376, 7.329085, 20.234965], [1.867307, 8.228387, 18.663204], [3.39924, 7.335158, 17.064832]]}}, "run_times": ["r²SCAN+rVV10 relaxation of a free sheet in VASP, on 8×8 k-points (5 atoms): 721 s on 16 vCPUs (AMD EPYC).", "r²SCAN and HSE06 bands of a free sheet in VASP, on 12×12 k-points (5 atoms): 525 s on 16 vCPUs (Intel Xeon).", "r²SCAN bands of a free sheet with spin–orbit coupling in VASP, on 24×24 k-points (5 atoms): 746 s on 16 vCPUs (AMD EPYC).", "r²SCAN+rVV10 relaxation of a free sheet in VASP, on 5×5 k-points (12 atoms): 1,694 s on 16 vCPUs (AMD EPYC).", "r²SCAN and HSE06 bands of a free sheet in VASP, on 6×6 k-points (12 atoms): 238 s on 60 vCPUs (Intel Xeon).", "r²SCAN bands of a free sheet with spin–orbit coupling in VASP, on 6×6 k-points (12 atoms): 165 s on 60 vCPUs (Intel Xeon).", "r²SCAN+rVV10 search for the stack's spacing in VASP, on 2×2 k-points (93 atoms): 1,840 s on 60 vCPUs (Intel Xeon).", "r²SCAN+rVV10 relaxation of the stack in VASP, on 2×2 k-points (93 atoms): 3,909 s on 60 vCPUs (AMD EPYC).", "r²SCAN+rVV10 energy and dipole of the stack in VASP, on 2×2 k-points (93 atoms): 1,272 s on 60 vCPUs (AMD EPYC).", "r²SCAN+rVV10 energy and dipole of the stack's lower sheet in VASP, on 2×2 k-points (45 atoms): 334 s on 60 vCPUs (Intel Xeon).", "r²SCAN+rVV10 energy and dipole of the stack's upper sheet in VASP, on 2×2 k-points (48 atoms): 493 s on 60 vCPUs (Intel Xeon)."]}